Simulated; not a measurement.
{"formula": "TiBi2", "space_group": "Fddd", "property": "pair of antisites", "of": {"defect": "Bi and Ti on each other's sites", "charge": 0}, "method": {"name": "r²SCAN supercell, relaxed in a fixed cell", "program": "dft", "known_error": "It wasn't checked against measurement; in our tests larger cells changed it by up to 0.52 eV, and may change it by more where the two atoms aren't neighbours or leave their sites."}, "notes": ["Two nearby atoms of unlike elements, from among Bi and Ti, were exchanged in a supercell of 48 atoms that repeats every 10.2 Å, and all atoms were relaxed in the fixed cell.", "An element's sites are numbered in the order in which the structure lists them.", "The values leave out spin–orbit coupling."], "values": {"energy_to_exchange_two_nearby_atoms_eV": 2.6}, "structure": {"origin_choice": 2, "cell": {"a": 5.798, "b": 10.241, "c": 19.64}, "sites": [["Ti", "16g", 0.125, 0.125, 0.2513], ["Bi", "16f", 0.125, 0.292, 0.125], ["Bi", "16g", 0.125, 0.125, 0.5467]], "relaxed_in": "r²SCAN", "starting_structure": "a calculated one from the Open Quantum Materials Database"}, "ground_state": {"method": "r²SCAN", "program": "dft", "energy_above_hull_meV_per_atom": 2, "magnetic_order": "none"}, "notes_on_the_results": {"notes": ["The cheapest pair that stays exchanged is Bi1–Ti (2.95 Å), whose exchange takes 2.60 eV.", "The mean distance to the atoms that were nearest to each site goes from 2.98 to 2.88 Å with Ti on Bi1's site (3 Ti and 1 Bi, which end at 2.72 to 3.17 Å) and from 3.01 to 3.28 Å with Bi on Ti's site (3 Ti and 7 Bi, which end at 2.85 to 3.82 Å). Those atoms are each site's nearest before the swap, and needn't be so afterwards. The distances that shorten by 0.4 Å or more, to under 3.6 Å, are 1 Bi–Ti from 3.70 to 2.84 Å, 2 Bi–Ti from 3.39 to 2.95 Å and 1 Bi–Ti from 3.70 to 2.97 Å. In all, 1 Bi and 1 Ti move by 0.9 Å.", "The exchanged atoms' moments: Ti +0.6 μB, against +0.0 on its own site. Each is counted in a sphere whose size follows the atom's shortest bond, so part of a change can come from that. It has a moment of 1.26 μB.", "A learned potential (PET-OMat) gave DFT its first guesses, and found no other low minimum by pushing the atoms around this pair, leaving aside any in which it goes back. Also relaxed: Bi2–Ti (3.05 Å), 0.22 eV higher; Bi2–Ti (3.07 Å), 0.23 eV higher. That comparison is only on the relaxation's coarser k-points. Bi1–Ti (3.01 Å) doesn't count, since on relaxing one of the two atoms goes back to its own site."]}, "run_times": {"this_property": ["The learned potential PET-OMat, relaxations of a supercell with an antisite pair (48 atoms, 4 defect positions): 31 s on 16 vCPUs (AMD EPYC).", "r²SCAN relaxation in a fixed cell, 8 runs (48 atoms, 3×3×3 k-mesh): from 85 s (4 steps) to 6.1 min (spin-polarised, 4 steps) on 16 vCPUs (AMD EPYC), summing to 27 min.", "r²SCAN single point, 6 runs: from 60 s (12 atoms, 576 k-points) to 12 min (48 atoms, 144 k-points, spin-polarised) on 16 vCPUs (AMD EPYC), summing to 28 min.", "r²SCAN single point (12 atoms, 108 k-points): 18 s on 4 vCPUs (AMD EPYC).", "Together these used 15 vCPU-hours.", "Its runs, timed or not, include those on the perfect crystal."]}}